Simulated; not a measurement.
{"material": "amorphous SiO₂/largely crystalline HfO₂ with an oxide layer of 75% Ba and 25% Y", "family": "dipole layers between amorphous silica and largely crystalline hafnia", "design": {"dopant": "Ba", "codopant": "Y", "share": 25}, "added_cations_1e14_per_cm2": {"Ba": 5.44, "Y": 1.81}, "method": "Learned potentials made this structure. NEP89 quenched the two films, and PET-MAD relaxed them, and then, with every mass set to 25 u, melted the middle of the stack at 5000 K, held it at 3200 K for 4.5 ps, cooled it to 1400 K in 9 ps and then to 100 K, and relaxed it. r²SCAN at 500 eV (PAW, Γ point, dipole correction) then relaxed it for up to 12 steps, towards 0.12 eV/Å. Atoms tagged 0 stayed where the potentials put them, and those tagged 2 moved as one body. The undoped stacks' and crystalline oxides' values were calculated beforehand in the DFT code, with the same PAW files. A threshold shift is the vacuum step of a blank, which is the same stack with a layer of HfO₂, less this stack's.", "check_against_measurements": "This method missed its check: for six elements, differences between mean shifts were 0.32 V off, where 0.25 was allowed and predicting no change gives 0.44. That supports a large change's direction, and not its size. The other quantities are unchecked. No measured shift was compared for Ba. Measured with Y alone, in other stacks: −0.14 V for 0.1 nm of its oxide, and −0.22 V for 0.7 nm (Zheng et al., IEEE Transactions on Electron Devices, 2022).", "limits": "There is no silicon channel, gate metal or fixed charge, and the layer was put at the interface by hand. The potentials have no explicit long-range electrostatics. PET-MAD's energies favour large dipoles more than r²SCAN's do, so it probably exaggerates differences between layers. The slab's free faces can set its gap. The melt's height is fixed by an assumed volume for each oxide, which the added thickness mostly repeats.", "note": "This is one small glass. Its step scatters from glass to glass by 0.6 to 1.2 V, depending on the layer, so only the mean of many is a prediction. A state's shares are as the DFT code divides it among the atoms, and another division would give other shares.", "zero_of_the_shifts": "The blank only adds HfO₂ to HfO₂, which should shift nothing, yet its vacuum step lies 0.26 ± 0.05 V from that of the stack with no layer, for an unknown cause. So the zero of these shifts is unsure by about that much, and those from the blank were mostly more negative than the measured ones.", "threshold_shift_of_all_cells_V": {"mean": -1.22, "standard_error": 0.086, "cells": 128, "mean_from_the_stack_with_no_layer": -0.955}, "r2SCAN": {"vacuum_step_hafnia_less_silica_eV": 0.431, "slab_gap_eV": 3.386, "highest_filled_state_shares": {"O": 0.95, "Si": 0.0, "Hf": 0.04, "Ba": 0.0, "Y": 0.0}, "lowest_empty_state_shares": {"O": 0.61, "Si": 0.11, "Hf": 0.01, "Ba": 0.22, "Y": 0.04}, "threshold_shift_V": -2.355, "largest_force_left_eV_per_angstrom": 0.107, "dopants": {"Ba": {"effective_coordination_number": 5.23, "oxygen_bond_angstrom": 2.681, "share_of_its_oxygens_on_Si": 0.44, "share_of_its_oxygens_on_Hf": 0.52}, "Y": {"effective_coordination_number": 5.23, "oxygen_bond_angstrom": 2.241, "share_of_its_oxygens_on_Si": 0.3, "share_of_its_oxygens_on_Hf": 0.6}}, "Si_O_Si_bridges": 45, "oxygens_on_one_Si": 6, "O_O_bonds": 0}, "structure_from_the_learned_potentials": {"cell_angstrom": [10.5, 10.5, 30.0], "elements": "O O O O O Si O Si O O O O Si O Si O Si O Si O O O O Si O Si Si Si O Si O O O Si O Si Si O Si Si O O Si O O Si O Si O O O O O O O Si Si O O O O Si O O O O O O Si O O Si O O O O Hf O Hf Hf Hf Hf O O O O O O O Hf O O O O O O Hf O Hf Hf O O O O O O Hf O O O O Hf O Hf O O O Hf O Hf O O O O Hf O O O O O Hf Hf Hf O O Hf Hf O O Hf O Hf Hf Hf O O Ba Ba O O Ba Y O O Y Ba O O O Ba Ba", "tags": "11101000101010011001111111101001000111111101001000110011101000000100001011211122222121222121112122121111212211212121222222112212221211111211211211111111111111111", "positions_angstrom": [[4.81, 1.289, 10.859], [2.494, 7.488, 9.95], [4.704, 3.656, 12.433], [7.817, 4.798, 8.244], [8.228, 3.788, 12.755], [1.522, 1.25, 6.493], [5.402, 3.393, 7.987], [4.64, 0.647, 6.624], [7.134, 8.444, 11.897], [2.52, 8.545, 5.673], [1.737, 5.212, 11.171], [1.077, 5.396, 6.974], [4.819, 0.095, 9.696], [9.558, 6.74, 8.205], [8.636, 4.002, 7.088], [9.639, 1.052, 9.739], [2.502, 6.64, 11.314], [3.071, 0.876, 6.379], [10.462, 2.067, 8.847], [8.012, 8.503, 14.433], [1.876, 7.613, 12.451], [4.15, 4.466, 10.044], [4.074, 1.486, 13.479], [7.921, 5.093, 11.858], [8.723, 0.354, 12.177], [0.647, 8.718, 12.661], [8.226, 7.912, 12.974], [1.106, 8.886, 6.391], [6.438, 5.075, 11.218], [4.436, 5.568, 5.992], [0.708, 10.421, 5.93], [0.629, 3.134, 9.919], [4.964, 9.688, 5.991], [10.241, 6.297, 6.786], [1.336, 2.779, 5.888], [7.299, 8.53, 10.269], [1.286, 3.649, 11.273], [8.706, 9.274, 9.999], [4.042, 2.153, 12.03], [9.499, 10.396, 10.891], [0.336, 3.507, 12.579], [9.011, 5.213, 10.631], [2.011, 4.146, 6.52], [0.517, 9.836, 11.428], [1.316, 8.785, 8.017], [4.153, 4.334, 8.472], [9.492, 2.12, 14.375], [5.995, 3.208, 6.463], [0.04, 7.7, 6.008], [4.352, 5.691, 7.613], [9.769, 7.889, 12.5], [0.947, 9.324, 14.116], [7.597, 3.036, 6.357], [9.241, 5.176, 6.118], [3.279, 10.008, 9.782], [9.585, 3.543, 13.692], [4.865, 4.922, 11.408], [9.753, 3.099, 7.829], [4.027, 6.242, 11.877], [5.626, 4.54, 5.598], [3.855, 8.33, 7.912], [4.02, 8.399, 6.282], [4.667, 7.1, 5.546], [5.421, 1.825, 5.859], [1.115, 1.322, 8.038], [5.972, 9.448, 9.888], [2.792, 3.655, 7.873], [5.012, 0.698, 8.209], [2.661, 8.774, 8.934], [3.067, 4.83, 5.478], [2.511, 2.58, 11.606], [8.626, 5.834, 9.174], [0.072, 2.962, 17.661], [5.657, 0.416, 21.007], [2.199, 1.936, 24.521], [9.458, 6.638, 17.168], [5.596, 8.41, 18.055], [5.801, 8.526, 20.189], [7.449, 8.333, 24.094], [2.197, 5.747, 22.998], [0.448, 8.334, 24.096], [0.449, 3.083, 24.096], [7.449, 6.86, 22.706], [9.17, 0.31, 20.911], [0.448, 9.585, 22.511], [1.951, 6.62, 16.823], [0.449, 1.612, 22.706], [5.7, 7.188, 24.52], [0.449, 4.335, 22.513], [5.687, 5.217, 18.033], [9.196, 9.627, 24.467], [5.311, 3.348, 19.246], [0.497, 5.377, 18.822], [3.76, 5.346, 18.714], [9.198, 1.936, 24.52], [9.311, 2.998, 20.187], [3.949, 8.333, 24.097], [7.448, 1.61, 22.706], [6.131, 0.9, 17.58], [5.698, 5.747, 22.998], [5.786, 4.392, 16.265], [2.149, 10.426, 20.709], [6.985, 6.896, 18.332], [8.868, 8.385, 20.012], [2.198, 7.186, 24.522], [0.776, 8.059, 19.26], [5.698, 0.498, 22.995], [9.198, 7.186, 24.521], [7.664, 4.621, 18.762], [7.269, 9.705, 18.342], [3.946, 4.333, 22.515], [0.243, 9.625, 20.307], [7.448, 9.584, 22.51], [2.187, 6.748, 18.797], [3.946, 9.583, 22.512], [4.566, 0.165, 18.716], [2.196, 9.628, 24.47], [2.198, 0.498, 22.996], [0.449, 6.861, 22.707], [9.198, 0.498, 22.995], [5.698, 1.937, 24.52], [5.698, 4.379, 24.472], [4.752, 1.772, 16.454], [5.736, 5.146, 20.889], [7.448, 3.082, 24.096], [3.949, 1.611, 22.707], [0.003, 0.251, 18.574], [3.948, 6.859, 22.71], [7.446, 4.334, 22.513], [2.195, 4.378, 24.473], [7.182, 3.574, 20.33], [9.199, 5.747, 22.997], [7.371, 9.912, 20.338], [3.588, 8.248, 18.907], [9.33, 5.574, 20.874], [4.104, 9.675, 20.38], [3.851, 4.274, 20.418], [9.198, 4.376, 24.469], [5.631, 9.664, 16.447], [9.218, 1.798, 18.438], [5.699, 9.628, 24.469], [0.434, 4.174, 20.401], [8.914, 6.549, 19.113], [3.948, 3.082, 24.097], [8.039, 1.291, 16.837], [2.264, 3.449, 15.683], [7.644, 6.039, 15.563], [1.326, 1.333, 13.919], [9.811, 4.743, 14.737], [7.282, 1.648, 19.366], [9.488, 9.132, 16.682], [0.607, 4.808, 16.569], [7.487, 7.043, 9.618], [7.907, 6.287, 12.949], [4.276, 3.264, 15.139], [3.378, 7.981, 15.303], [2.189, 3.095, 20.16], [5.013, 6.885, 16.849], [2.248, 5.67, 20.837], [2.464, 1.667, 18.076], [7.294, 0.69, 14.101]]}, "structure_after_r2SCAN": {"cell_angstrom": [10.5, 10.5, 30.0], "elements": "O O O O O Si O Si O O O O Si O Si O Si O Si O O O O Si O Si Si Si O Si O O O Si O Si Si O Si Si O O Si O O Si O Si O O O O O O O Si Si O O O O Si O O O O O O Si O O Si O O O O Hf O Hf Hf Hf Hf O O O O O O O Hf O O O O O O Hf O Hf Hf O O O O O O Hf O O O O Hf O Hf O O O Hf O Hf O O O O Hf O O O O O Hf Hf Hf O O Hf Hf O O Hf O Hf Hf Hf O O Ba Ba O O Ba Y O O Y Ba O O O Ba Ba", "tags": "11101000101010011001111111101001000111111101001000110011101000000100001011211122222121222121112122121111212211212121222222112212221211111211211211111111111111111", "positions_angstrom": [[4.828, 1.27, 10.812], [2.538, 7.456, 9.933], [4.647, 3.528, 12.395], [7.817, 4.798, 8.244], [8.182, 3.628, 12.605], [1.522, 1.25, 6.493], [5.402, 3.393, 7.987], [4.64, 0.647, 6.624], [7.13, 8.444, 11.962], [2.52, 8.545, 5.673], [1.73, 5.144, 11.139], [1.077, 5.396, 6.974], [4.816, 0.072, 9.688], [9.558, 6.74, 8.205], [8.636, 4.002, 7.088], [9.74, 1.009, 9.782], [2.524, 6.55, 11.266], [3.071, 0.876, 6.379], [10.462, 2.067, 8.847], [8.021, 8.172, 14.484], [1.836, 7.433, 12.422], [4.066, 4.421, 10.029], [3.867, 1.27, 13.332], [7.842, 4.945, 11.747], [9.032, 0.397, 12.302], [0.544, 8.445, 12.623], [8.153, 7.681, 12.994], [1.106, 8.886, 6.391], [6.388, 4.867, 11.046], [4.436, 5.568, 5.992], [0.708, 10.421, 5.93], [0.609, 3.188, 9.834], [4.964, 9.688, 5.991], [10.241, 6.297, 6.786], [1.336, 2.779, 5.888], [7.277, 8.522, 10.335], [1.274, 3.589, 11.216], [8.64, 9.333, 10.062], [3.964, 2.059, 11.964], [9.577, 10.346, 10.931], [0.296, 3.349, 12.476], [8.995, 5.157, 10.597], [2.011, 4.146, 6.52], [0.52, 9.578, 11.389], [1.316, 8.785, 8.017], [4.153, 4.334, 8.472], [9.456, 2.328, 14.55], [5.995, 3.208, 6.463], [0.04, 7.7, 6.008], [4.352, 5.691, 7.613], [9.664, 7.632, 12.388], [0.75, 8.968, 14.121], [7.597, 3.036, 6.357], [9.241, 5.176, 6.118], [3.264, 10.012, 9.766], [9.551, 3.582, 13.556], [4.834, 4.79, 11.387], [9.753, 3.099, 7.829], [4.036, 6.139, 11.867], [5.626, 4.54, 5.598], [3.855, 8.33, 7.912], [4.02, 8.399, 6.282], [4.667, 7.1, 5.546], [5.421, 1.825, 5.859], [1.115, 1.322, 8.038], [5.942, 9.406, 9.906], [2.792, 3.655, 7.873], [5.012, 0.698, 8.209], [2.661, 8.774, 8.934], [3.067, 4.83, 5.478], [2.476, 2.5, 11.455], [8.626, 5.834, 9.174], [-0.444, 1.845, 17.556], [5.19, -0.75, 20.801], [1.726, 0.72, 24.311], [8.929, 5.474, 17.029], [5.1, 7.232, 17.91], [5.29, 7.383, 19.998], [6.976, 7.117, 23.884], [1.725, 4.531, 22.789], [-0.024, 7.118, 23.887], [-0.024, 1.867, 23.886], [6.976, 5.644, 22.496], [8.706, -0.854, 20.677], [-0.025, 8.369, 22.302], [1.399, 5.691, 16.647], [-0.023, 0.396, 22.497], [5.227, 5.972, 24.31], [-0.024, 3.119, 22.304], [5.352, 4.05, 17.924], [8.724, 8.411, 24.258], [4.877, 2.184, 19.018], [0.06, 4.255, 18.621], [3.341, 4.196, 18.466], [8.725, 0.72, 24.31], [8.834, 1.808, 20.048], [3.477, 7.117, 23.888], [6.975, 0.394, 22.496], [5.6, -0.237, 17.444], [5.225, 4.531, 22.788], [5.718, 3.348, 16.126], [1.658, 9.267, 20.533], [6.515, 5.746, 18.203], [8.402, 7.222, 19.842], [1.726, 5.97, 24.313], [0.332, 6.938, 19.005], [5.225, -0.718, 22.786], [8.726, 5.97, 24.312], [7.247, 3.473, 18.7], [6.71, 8.566, 18.134], [3.474, 3.117, 22.305], [-0.224, 8.461, 20.112], [6.975, 8.368, 22.301], [1.751, 5.596, 18.608], [3.474, 8.367, 22.303], [4.002, -0.838, 18.568], [1.723, 8.412, 24.261], [1.725, -0.718, 22.787], [-0.024, 5.645, 22.498], [8.726, -0.718, 22.785], [5.226, 0.721, 24.311], [5.225, 3.163, 24.263], [4.323, 0.75, 16.268], [5.266, 3.958, 20.673], [6.976, 1.866, 23.887], [3.476, 0.395, 22.498], [-0.417, -0.916, 18.358], [3.475, 5.643, 22.5], [6.974, 3.118, 22.304], [1.723, 3.162, 24.264], [6.723, 2.348, 20.199], [8.726, 4.531, 22.788], [6.899, 8.731, 20.139], [3.112, 7.133, 18.701], [8.913, 4.401, 20.681], [3.607, 8.578, 20.182], [3.382, 3.113, 20.195], [8.725, 3.16, 24.26], [4.926, 8.514, 16.332], [8.749, 0.609, 18.308], [5.226, 8.412, 24.26], [-0.036, 2.998, 20.178], [8.431, 5.392, 18.972], [3.476, 1.866, 23.888], [7.523, 0.318, 16.695], [1.856, 2.577, 15.653], [7.085, 5.483, 15.406], [1.023, 1.0, 13.72], [9.767, 4.89, 14.428], [6.804, 0.452, 19.21], [9.914, 7.711, 16.451], [0.036, 3.772, 16.394], [7.506, 7.045, 9.658], [7.665, 6.122, 12.828], [3.935, 2.467, 15.249], [3.059, 7.112, 15.198], [1.729, 1.94, 19.928], [4.604, 5.725, 16.605], [1.798, 4.491, 20.613], [1.94, 0.578, 17.825], [7.392, 0.509, 14.23]]}, "run_times": ["melt and quench of 2 cells with the learned potential PET-MAD, 64 runs (161 atoms): 1,936 to 6,638 s each on 4 vCPUs (AMD EPYC, Intel Xeon).", "r²SCAN relaxation, 128 runs (161 atoms): 107 to 960 s each on 16 vCPUs (AMD EPYC, Intel Xeon).", "HSE06 single point, 4 runs (161 atoms): 423 to 945 s each on 16 vCPUs (AMD EPYC, Intel Xeon)."]}